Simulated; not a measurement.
{"formula": "RuSn2", "space_group": "I4/mcm", "property": "phonon-limited electrical resistivity", "method": {"name": "Harmonic phonons and their coupling to the electrons by linear response in PBEsol, with spin–orbit coupling, and then the Boltzmann equation, whose result our own script scales to the converged plasma energy", "program": "dft", "known_error": "In our tests on 16 heavy metals it gave 0.6 to 1.3 times the measured resistivities, and typically 0.85 times."}, "notes": ["The mesh of phonons stands for a supercell 11 Å wide. The electrons' smearing of 0.4 eV, with which the phonons were calculated, can hide a weak charge-density wave. For the sums over the Fermi surface, the phonons and their coupling were interpolated onto a much denser mesh.", "The resistivity that is given without an axis is the inverse of the conductivity's mean over directions, the mean free path is a mean too, and the plasma energy a root mean square.", "In our tests on 19 superconductors, which were without spin–orbit coupling, λ in PBEsol missed the value inferred from experiment by a factor of 1.4 on average.", "It's in PBEsol since we don't run r²SCAN's linear response with spin–orbit coupling."], "caution": "Some of these results are doubtful; see the notes after them.", "structure": {"cell": {"a": 6.381, "c": 5.768}, "sites": [["Ru", "4a", 0, 0, 0.25], ["Sn", "8h", 0.1634, 0.6634, 0]], "relaxed_in": "r²SCAN", "starting_structure": "a calculated one from the Materials Project"}, "values": {"resistivity_300K_microohm_cm": 23, "resistivity_by_axis_300K_microohm_cm": {"a": 19, "c": 39}, "resistivity_rise_300K_percent_per_K": 0.35, "resistivity_77K_microohm_cm": 4.6, "resistivity_of_8nm_wire_along_best_of_three_axes_300K_microohm_cm": 33, "current_weighted_mean_free_path_300K_nm": 5.3, "drude_lifetime_300K_fs": 7.6, "electronic_thermal_conductivity_by_wiedemann_franz_300K_W_per_m_K": 32, "plasma_energy_eV": 5.3, "plasma_energy_by_axis_eV": {"a": 5.7, "c": 4.4}, "root_mean_square_fermi_speed_1e6_m_per_s": 0.59, "states_of_both_spins_at_fermi_level_per_eV_per_atom": 0.59, "electron_phonon_coupling_lambda": 0.6, "transport_electron_phonon_coupling": 0.57, "phonon_energy_below_which_half_of_the_transport_coupling_lies_meV": 10, "phonon_energy_below_which_half_of_the_resistivity_at_77K_lies_meV": 8.9}, "ground_state": {"method": "r²SCAN", "program": "dft", "energy_above_hull_meV_per_atom": 68, "magnetic_order": "none"}, "notes_on_the_results": {"notes": ["The values aren't for the structure given, but for the one to which it relaxes again in PBEsol without spin–orbit coupling, where its volume is 1.8% smaller.", "In μΩ cm, the resistivity is 1207 times the transport coupling, λ_tr, over the square of the plasma energy in eV, times 0.98 for how fully 300 K excites the phonons, and times 0.96 for the rest: the current favours the states that scatter least, and the bands change within kT of the Fermi level. The rise with temperature and the value at 77 K are by Ziman's formula, which at 77 K lay 10 to 80% above the full Boltzmann equation in our tests.", "The wire is a square one along a, the best of three directions at right angles, whose walls scatter every electron diffusely. Wires in other directions may differ: in our two tests on cubic metals, they gave up to 7% more in NiAl, and about twice as much in ReO₃.", "The mean free path isn't scaled to the converged plasma energy, and its convergence with the mesh for the Fermi surface wasn't checked. With an eighth of the points on the mesh for the Fermi surface, the resistivity comes out within 1%, and the wire's differs by under 1%. The full mesh's density of states is within 3% of the converged one. The phonons' own mesh wasn't refined. At q = (0.5, 0, 0.5) in the reciprocal axes of the cell that is given, where a distortion would double the primitive cell, the phonons are merely interpolated, so an instability there could be missed."]}, "run_times": {"this_property": ["PBEsol single point, 2 runs (6 atoms): 5 s (72 k-points) and 10 s (768 k-points) on 4 vCPUs (AMD EPYC).", "PBEsol relaxation (6 atoms, 7×7×7 k-mesh, 5 steps): 10 s on 4 vCPUs (AMD EPYC).", "PBEsol+SOC DFPT electron–phonon coupling with its ground state, Boltzmann resistivity and Eliashberg equations (6 atoms, 432 k-points, 16-point q-mesh, 8,192-point fine k- and q-mesh): 4.3 h on 60 vCPUs (Intel Xeon).", "Together these used 260 vCPU-hours."]}}